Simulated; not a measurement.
{"material": "amorphous Si₅₇C₂₈N₁₅ at 2.334 g/cm³", "family": "covalent amorphous films", "design": {"base": "Si", "second": "C", "second_percent": 28, "third": "N", "third_percent": 15, "fourth": null, "fourth_percent": 0, "packing": 89}, "nominal_atomic_percent": {"C": 28.0, "N": 15.0, "Si": 57.0}, "method": "One cell of this glass, which learned potentials quenched from the melt and DFT then relaxed. One cell's values scatter about the glass's. Springs hindered gas molecules from forming while it was hot, and where there is Si they also hinder any O from bonding to C or H. The density is an input. So fast a quench leaves far more dangling bonds than a real film has, and the composition may really crystallise or unmix. VASP then calculated the cells in r²SCAN+rVV10 at one k-point, without spin. A cell counts as relaxed if no force is over 0.15 eV/Å. A learned potential proposes how the ions follow a strain or a field, and directions in which it slides are pinned. That can leave one cell's modulus a fifth too high. The moduli are Voigt's averages, an upper bound. Neighbours are counted within 0.4 Å of the sum of their covalent radii but not across four-membered rings, and their means are over the atoms other than hydrogen. The mean bond length averages each kind of bond's median, and leaves out bonds to hydrogen. The formation energy is from the elements' crystals and molecules, whose runs had their own cutoff and k-meshes, with no correction. The electrons' responses are plain r²SCAN's. The spectrum is of independent electrons on a finer mesh, with the empty bands raised by HSE06's shift. The index is at 633 nm, from ε∞ in a finite field, with that spectrum's dispersion. A defect's absorption can pull a cell's index below √ε∞.", "check_against_measurements": {"summary": "Against measurements on deposited films, at their measured densities, this method's mean error, and its root-mean-square error in a change, were: Young's modulus 15% high and 31% (9 cases, and 4 with no value); index 31% high and 76% (10 cases, and 7 with no value); dielectric constant κ 4% low and 23% (13 cases, and 1 with no value). Over amorphous materials of all sorts, they were 1% high and 2% for 50 bond lengths, and 1% high and 13% for 53 coordination numbers. The index did no better than predicting no change. No formation energy or thermal conductivity was compared.", "properties": {"Young's modulus": {"bar": "missed, with an error in a change of 31%, against a bar of 22% and 143% for predicting no change", "least_change_taken_as_resolved": "37%"}, "dielectric constant κ": {"bar": "missed, with an error in a change of 23%, against a bar of 15% and 40% for predicting no change", "least_change_taken_as_resolved": "27%"}, "mean bond length": {"bar": "missed, with an error in a change of 2.7% among films, against a bar of 2% and 22% for predicting no change", "least_change_taken_as_resolved": "4%"}, "mean coordination number": {"bar": "missed, with an error in a change of 13% (15% among films), against a bar of 10% and 69% for predicting no change", "least_change_taken_as_resolved": "17%"}}, "failed": {"refractive index": "an error in a change of 76%, against a bar of 3.5% and 18% for predicting no change"}}, "atoms_in_the_cell": {"C": 27, "N": 14, "Si": 55}, "density_g_per_cm3": 2.334, "youngs_modulus_gpa": 160.183, "mean_coordination": 3.708, "mean_bond_length_angstrom": 1.99, "formation_energy_ev_per_atom": 0.022, "pressure_gpa": -12.144, "bulk_modulus_gpa": 65.587, "shear_modulus_gpa": 73.28, "failures": [], "structure_from_the_learned_potential": {"cubic_cell_side_angstrom": 11.368, "positions_angstrom": {"C": [[10.248, 5.187, 8.459], [10.344, 2.208, 7.036], [11.204, 6.853, 6.425], [0.438, 1.04, 4.21], [5.244, 5.133, 7.133], [3.383, 3.667, 4.887], [10.754, 2.377, 1.509], [7.991, 1.168, 1.475], [11.073, 6.846, 3.149], [5.309, 1.644, 3.103], [3.669, 2.127, 9.133], [10.23, 10.208, 2.268], [5.145, 2.107, 6.334], [11.245, 5.722, 0.113], [1.363, 7.55, 9.209], [3.687, 0.755, 0.404], [0.986, 2.155, 9.83], [6.3, 4.378, 4.37], [6.107, 3.551, 10.615], [2.067, 7.535, 4.686], [1.944, 1.749, 6.786], [2.128, 4.803, 7.794], [9.082, 2.58, 4.297], [0.607, 4.066, 4.84], [9.074, 5.615, 5.15], [9.334, 3.053, 10.244], [10.31, 11.334, 10.939]], "N": [[10.995, 9.349, 4.674], [2.819, 4.32, 10.976], [1.49, 9.358, 6.961], [8.317, 5.605, 10.924], [2.285, 2.519, 2.453], [1.256, 0.101, 1.467], [2.035, 5.351, 2.368], [2.193, 10.607, 9.602], [4.68, 3.687, 1.686], [0.737, 8.82, 0.492], [7.811, 3.697, 7.07], [7.713, 3.751, 1.742], [8.484, 8.321, 3.461], [3.914, 10.939, 7.488]], "Si": [[8.073, 4.025, 5.13], [2.134, 3.968, 3.489], [10.837, 2.522, 5.097], [8.92, 10.916, 1.011], [10.548, 10.986, 8.987], [3.889, 2.067, 1.81], [0.451, 1.477, 8.055], [6.047, 3.419, 2.748], [3.717, 6.045, 7.506], [10.734, 1.94, 11.006], [1.984, 3.631, 6.205], [0.809, 1.553, 2.368], [6.231, 7.131, 1.74], [9.844, 4.958, 10.311], [1.787, 5.34, 0.615], [0.71, 8.375, 5.704], [0.058, 10.39, 0.848], [10.588, 10.959, 4.015], [10.208, 8.584, 3.294], [3.668, 7.614, 5.521], [0.857, 7.331, 10.975], [3.711, 1.364, 7.44], [5.051, 6.691, 11.027], [6.939, 5.273, 7.714], [5.754, 6.376, 4.105], [2.904, 10.857, 1.62], [1.612, 6.994, 3.035], [8.548, 0.697, 4.682], [8.089, 5.563, 1.308], [2.365, 3.51, 9.43], [6.746, 2.071, 7.411], [5.234, 0.016, 10.812], [0.634, 6.064, 7.984], [1.064, 9.471, 8.678], [7.369, 9.243, 2.216], [6.81, 0.429, 2.872], [4.579, 4.433, 0.123], [9.406, 6.273, 7.031], [8.913, 0.794, 7.135], [10.385, 5.798, 1.776], [3.423, 7.629, 9.261], [6.799, 5.291, 10.06], [2.98, 10.057, 6.273], [5.009, 3.966, 5.737], [9.121, 2.491, 2.352], [10.954, 5.758, 4.837], [2.532, 0.937, 10.213], [2.103, 0.69, 5.169], [7.973, 6.929, 4.329], [4.222, 1.806, 4.677], [3.849, 10.15, 9.117], [9.477, 3.451, 8.133], [5.534, 2.117, 9.535], [2.352, 8.426, 1.25], [7.646, 2.739, 0.151]]}}, "structure_relaxed_by_dft": {"cubic_cell_side_angstrom": 11.368, "positions_angstrom": {"C": [[10.249, 5.172, 8.446], [10.35, 2.2, 7.016], [11.176, 6.875, 6.44], [0.443, 1.04, 4.198], [5.27, 5.153, 7.119], [3.394, 3.668, 4.887], [10.743, 2.45, 1.508], [7.986, 1.162, 1.472], [11.091, 6.825, 3.124], [5.3, 1.632, 3.107], [3.649, 2.131, 9.153], [10.237, 10.189, 2.255], [5.14, 2.114, 6.345], [11.255, 5.665, 0.082], [1.362, 7.569, 9.218], [3.662, 0.778, 0.409], [0.971, 2.172, 9.827], [6.312, 4.357, 4.369], [6.115, 3.536, 10.614], [2.015, 7.502, 4.727], [1.934, 1.759, 6.781], [2.13, 4.802, 7.794], [9.09, 2.584, 4.291], [0.618, 4.075, 4.837], [9.081, 5.616, 5.126], [9.304, 3.03, 10.21], [10.29, 11.324, 10.934]], "N": [[10.986, 9.353, 4.663], [2.843, 4.315, 10.977], [1.468, 9.371, 6.973], [8.316, 5.58, 10.924], [2.291, 2.535, 2.456], [1.233, 0.146, 1.413], [2.067, 5.361, 2.361], [2.171, 10.63, 9.602], [4.693, 3.685, 1.691], [0.761, 8.82, 0.5], [7.816, 3.711, 7.076], [7.72, 3.728, 1.736], [8.489, 8.302, 3.454], [3.883, 10.962, 7.506]], "Si": [[8.087, 4.019, 5.118], [2.151, 3.984, 3.494], [10.845, 2.527, 5.089], [8.888, 10.89, 0.999], [10.534, 10.975, 8.996], [3.892, 2.075, 1.801], [0.455, 1.478, 8.053], [6.037, 3.398, 2.762], [3.719, 6.035, 7.512], [10.717, 1.95, 10.983], [1.983, 3.638, 6.207], [0.812, 1.582, 2.353], [6.264, 7.089, 1.744], [9.834, 4.916, 10.294], [1.808, 5.361, 0.603], [0.677, 8.388, 5.718], [0.051, 10.398, 0.833], [10.59, 10.963, 3.987], [10.223, 8.575, 3.281], [3.602, 7.661, 5.571], [0.879, 7.311, 11.0], [3.689, 1.39, 7.455], [5.084, 6.673, 11.021], [6.968, 5.292, 7.701], [5.755, 6.329, 4.106], [2.886, 10.9, 1.67], [1.639, 6.991, 3.049], [8.548, 0.694, 4.674], [8.1, 5.52, 1.3], [2.363, 3.516, 9.432], [6.74, 2.078, 7.439], [5.274, 11.338, 10.889], [0.635, 6.06, 7.982], [1.059, 9.486, 8.698], [7.406, 9.247, 2.198], [6.798, 0.416, 2.85], [4.599, 4.414, 0.129], [9.376, 6.291, 7.05], [8.912, 0.797, 7.123], [10.433, 5.744, 1.754], [3.428, 7.657, 9.235], [6.818, 5.268, 10.026], [2.958, 10.078, 6.291], [5.021, 3.962, 5.747], [9.101, 2.492, 2.356], [10.983, 5.772, 4.85], [2.493, 0.959, 10.236], [2.1, 0.693, 5.169], [7.968, 6.898, 4.295], [4.206, 1.814, 4.683], [3.85, 10.202, 9.144], [9.481, 3.44, 8.114], [5.511, 2.058, 9.563], [2.375, 8.516, 1.304], [7.64, 2.722, 0.13]]}}, "run_times": ["melt and quenches on learned NEPs in LAMMPS, and an anneal on PET-MAD-S 1.6, 6 runs (96 to 104 atoms): 2,475 to 3,614 s each on 4 vCPUs (AMD EPYC, Intel Xeon).", "r²SCAN+rVV10 relaxation in VASP, 6 runs (96 to 104 atoms): 271 to 643 s each on 16 vCPUs (AMD EPYC, Intel Xeon).", "r²SCAN response to a field in VASP, 4 runs (96 to 104 atoms): 1,074 to 3,104 s each on 16 vCPUs (AMD EPYC, Intel Xeon).", "r²SCAN response to a field in VASP (again, by damped steps, as the Born charges had missed their sum rule), 3 runs (96 to 104 atoms): 3,156 to 12,966 s each on 16 vCPUs (AMD EPYC).", "r²SCAN+rVV10 force constants in VASP, 4 runs (96 to 104 atoms): 493 to 786 s each on 16 vCPUs (AMD EPYC).", "r²SCAN+rVV10 elastic constants in VASP, 6 runs (96 to 104 atoms): 583 to 1,402 s each on 16 vCPUs (AMD EPYC, Intel Xeon).", "HSE06 levels in VASP, 4 runs (96 to 104 atoms): 102 to 154 s each on 16 vCPUs (AMD EPYC, Intel Xeon).", "r²SCAN optical spectrum in VASP, 4 runs (96 to 104 atoms): 344 to 863 s each on 16 vCPUs (AMD EPYC, Intel Xeon)."]}